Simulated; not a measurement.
{"formula": "Hg2CdSe3", "space_group": "Cc", "property": "band gap", "method": {"name": "HSE06, without phonons or spin–orbit coupling, but for the values that name the coupling", "program": "dft"}, "notes": ["The change that spin–orbit coupling makes to the gap is from HSE06 made self-consistent with it.", "In our tests on 16 gaps under 4 eV, HSE06 with the coupling was 0.2 eV narrower than measured on average, and it can be 1 eV narrower in an ionic crystal."], "caution": "Some of these results are doubtful; see the notes after them.", "structure": {"cell": {"a": 7.507, "b": 13.003, "c": 7.514, "beta": 109.53}, "sites": [["Hg", "4a", 0.001, 0.0832, 0.0008], ["Hg", "4a", 0, 0.2505, 0.5], ["Cd", "4a", 0.5001, 0.0833, 0.4993], ["Se", "4a", 0.3737, 0.4163, 0.1246], ["Se", "4a", 0.377, 0.082, 0.1266], ["Se", "4a", 0.3762, 0.249, 0.6243]], "relaxed_in": "r²SCAN+rVV10", "starting_structure": "a calculated one from the Alexandria database"}, "values": {"band_gap_eV": 0.37, "gap_type": "direct", "valence_top_at": "Γ", "conduction_bottom_at": "Γ", "least_direct_gap_eV": 0.37, "band_gap_with_spin_orbit_eV": 0.25, "least_direct_gap_with_spin_orbit_eV": 0.25}, "ground_state": {"method": "r²SCAN+rVV10", "program": "dft", "energy_above_hull_meV_per_atom": 20, "band_gap_eV": 0.0, "band_gap_with_spin_orbit_eV": 0.0, "magnetic_order": "none"}, "notes_on_the_results": {"notes": ["In so narrow a gap the coupling may have inverted the bands, which this calculation doesn't check.", "The remaining notes are on the crystal's structure and ground state.", "The ground state's bands, in r²SCAN+rVV10, touch or overlap only slightly, and that functional can close a real gap."], "on_the_method": {"known_error": "In our tests on 27 semiconductors to which it gave under 1 eV, HSE06 missed the measured gap by 0.2 eV on average."}}, "run_times": {"this_property": ["HSE06 single point (12 atoms, 48 k-points): 25 s on 32 vCPUs (AMD EPYC).", "HSE06 single point, 2 runs (12 atoms): 16 s (18 k-points) and 22 s (3×3×3 k-mesh) on 16 vCPUs (AMD EPYC).", "HSE06 single point with band energies, 2 runs (12 atoms, 48 k-points, bands at 5 k-points): 44 to 52 s each on 32 vCPUs (AMD EPYC).", "HSE06 single point with band energies, 3 runs (12 atoms, bands at 5 k-points): from 36 s to 66 s (both of those: 3×3×3 k-mesh) on 16 vCPUs (AMD EPYC), summing to 2.3 min.", "HSE06+SOC single point (12 atoms, 3×3×3 k-mesh): 2.2 min on 32 vCPUs (AMD EPYC).", "HSE06+SOC single point with band energies, 2 runs (12 atoms, 3×3×3 k-mesh, bands at 5 k-points): 7.5 to 8.0 min each on 16 vCPUs (AMD EPYC).", "Together these used 7.2 vCPU-hours."]}}